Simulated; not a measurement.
{"step": "Rh(acac)(cod)* → Rh(cod)* + acac*", "covered_by": "C2H5*, 7 in the cell, or 4.5 a nm²", "abbreviations": {"acac": "acetylacetonate, C5H7O2", "cod": "1,5-cyclooctadiene, C8H12"}, "face": "Rh(111)", "about": "Part of a network of reactions for the thermal atomic layer deposition of Rh on itself. The slab was cut from the crystal at rev-vdW-DF2's lattice (a = 3.811 Å), and is 6.6 Å thick, with its lowest 50% of atoms held. In rev-vdW-DF2's tests of this slab with Cl, CO and an adatom, a finer k-mesh than the energies' moved an energy of adsorption by up to 0.01 eV (0.6%), a wider cell (where the site was the same) by 0.04 eV (2.1%), and more held layers by 0.06 eV (3.0%), where the percentages are of those energies' mean size. The clean slab has no moment in rev-vdW-DF2, but r²SCAN+rVV10 has a magnetic state that is 3 meV an atom lower, which isn't used.", "method": "Plane-wave PAW DFT in our DFT code. rev-vdW-DF2 made the structures and vibrations, from starts that learned potentials proposed, and r²SCAN+rVV10, optB88-vdW and RPBE are single points on those structures. optB88-vdW is close kin to rev-vdW-DF2, so their agreement shows little. RPBE has no dispersion, so it binds large fragments too weakly, to the slab and to each other. A star marks what is adsorbed. Energies are electronic, with no zero-point energy unless they say so. PET-MAD ran with D3 dispersion. The slab is Rh100, with its lowest 50 atoms held, in a cell of 1.57 nm² by 27.5 Å, with a dipole correction. Its k-mesh is 2×2 shifted for structures and 3×3 for energies, which are extrapolated from a Gaussian smearing of 0.2 eV. Each energy had a search for lower electronic states. rev-vdW-DF2's also tested for a magnet, and the other methods have spin only where it found one. In a bond or a structure the slab's atoms are marked (s) and the layer's (l), and z is from the slab's highest atom under the layer alone. Atoms count as bonded within 1.22 times the sum of their covalent radii plus 0.1 Å, and hollows of different stacking aren't told apart. Wavenumbers are with the slab held still, so by the reduced mass the stretch of a bond to one of its atoms is too low, by up to about half where that atom is much the lighter. The layer is held still too, so the stretch of a heavy atom's bond to one of its light atoms can be several times too low. The layer's copies are spectators, and whatever the equation names is added to them. Every structure has that same count, which stay whole on the slab but are arranged anew, and its energy is taken against the layer alone, as its own search arranged it, which needn't be the lowest way. What is added can squeeze the spectators into the rest of a small cell, which can cost more than on a wide face at this coverage. Only a metal atom that is added, bare or in a complex, may bond to spectators, and not if one of its ligands is their like. Any other bond to one counts as another species, and so as another step. Whether such a layer would form, or last at a process's temperature, isn't tested here. Each reactant and product is at its lowest found, in a cell of its own with the whole layer. But Rh(acac)(cod)* was sought by landing the free molecule, so a lower form may lie behind a barrier. A path may pass through such a form, and the values still count from the given one.", "the_layer_alone_in_rev-vdW-DF2": {"copies_by_their_bonds": {"C to 1 Rh": 7}}, "search": "The learned potential PET-MAD began 32 scans, tried tops in 128 further arrangements of the spectators, and refined the lowest. DFT tried 2 of its lowest paths, and a lower one may exist. Moves between sites, of the spectators too, are taken to be faster than the step.", "known_errors": ["Against 15 barriers of small molecules on Ru, Rh, Ir and NiAl, derived from measurements (three are those of functionals that match molecular beams, one of them RPBE), the mean absolute error was 0.41 eV (46% of the mean size) in rev-vdW-DF2, 0.50 (55%) in r²SCAN+rVV10, 0.35 (39%) in optB88-vdW and 0.16 (18%) in RPBE. On average rev-vdW-DF2 put the 7 from the gas 0.56 eV (77%) too low, the 5 splittings on the surface 0.29 eV (31%) too low and the 3 recombinations 0.28 eV (22%) too high. In rev-vdW-DF2, 29 differences between them of over 0.2 eV (0.87 on average) were 58% off, and 86% had the right sign. So rev-vdW-DF2 missed our pass mark (0.2 eV and 25%, with differences under 50% off and 85% right in sign). RPBE met it. Trends between faces are barely tested. No measured case had a halogen, a precursor or a large ligand, or was on Mo or a silicide.", "In all 26 whole reactions that were checked against tabulated enthalpies (of metal halides, carbonyls and RuO₄), all four methods put the way from the gaseous precursor to the film too far uphill, by a mean 1.6 to 1.9 eV a molecule (47% to 57% of the mean size). Their spread doesn't show this error, and how it's shared among the steps is unknown.", "That check is of clean faces. Among spectators only two values were checked, water's binding among O on Ru and CO's barrier to burning among O on Rh (with 0.44 of a layer, against the measured 0.5), and the mean absolute error was 0.18 eV (20% of the mean size) in rev-vdW-DF2, 0.33 (37%) in r²SCAN+rVV10, 0.18 (21%) in optB88-vdW and 0.27 (30%) in RPBE. These are too few for a pass.", "A lower arrangement may exist. A fragment that is no step's reactant has seldom had such a start.", "Of 161 random states and tops on covered faces, a search twice as long from another seed found one lower by over 0.1 eV for 29 (18%), by 1.12 eV at most, and only a higher one for 25. It found one for 1 of the 2 that had none.", "In 14 random cases with no spin in the narrower cells, VASP's r²SCAN+rVV10 gave the saddles' heights over their two ends within 0.008 eV of this program's on average (1.0% of their mean size), and 0.04 eV at worst."], "outcome": "The top is a saddle that was converged on DFT's forces, with a negative curvature along its mode. DFT relaxations from its two sides gave the structures before and after it. Those could stop at 0.05 eV/Å, so either may be a shelf and no true minimum.", "top_above_the_reactants_eV": {"covered": {"rev-vdW-DF2": 1.41, "r²SCAN+rVV10": 0.99, "optB88-vdW": 1.7, "RPBE": 4.11, "range": "3.12 eV, 152% of their mean size (0.71 eV without RPBE)"}, "clean": {"rev-vdW-DF2": 0.35, "r²SCAN+rVV10": 0.48, "optB88-vdW": 0.36, "RPBE": 0.08}}, "top_above_the_free_molecule_eV": {"covered": {"rev-vdW-DF2": 0.63, "r²SCAN+rVV10": -0.03, "optB88-vdW": 0.63, "RPBE": 5.44, "range": "5.47 eV, 325% of their mean size (0.66 eV without RPBE)", "signs": "too near zero to tell"}, "clean": {"rev-vdW-DF2": -2.33, "r²SCAN+rVV10": -2.9, "optB88-vdW": -2.38, "RPBE": 0.59}}, "rise_of_the_top_from_the_clean_face_eV": {"rev-vdW-DF2": 2.96, "r²SCAN+rVV10": 2.87, "optB88-vdW": 3.01, "RPBE": 4.85, "range": "1.98 eV, 58% of their mean size (0.14 eV without RPBE)", "signs": "agree"}, "rates": {"about": "By transition-state theory, at kT/h over the highest in free energy of the top and the two sides, with no tunnelling, diffusion or count of equivalent paths. Where two fragments meet, a constant is per site, and is to be multiplied by both coverages. The adsorbate's atoms vibrate harmonically on a rigid slab, with imaginary modes and those under 50 cm⁻¹ raised to that, which understates the entropy of what is loosely bound. They leave out the layer's own vibrations and the entropy of its arrangements. The products apart have no energy here, so no rise to them is counted.", "°C": [200, 300, 400], "forward": {"rev-vdW-DF2_zero_point_change_to_the_top_eV": -0.03, "rev-vdW-DF2_prefactor_over_the_top_at_300_°C_per_s": "2.4e+10", "log10_rate_constant_per_s": {"rev-vdW-DF2": [-4.2, -1.7, 0.1], "r²SCAN+rVV10": [0.2, 2.0, 3.2], "optB88-vdW": [-7.4, -4.3, -2.1], "RPBE": [-33.0, -25.5, -20.1], "range": [33.2, 27.5, 23.3], "range_without_RPBE": [7.6, 6.3, 5.3]}}, "from_the_gas": {"about": "Of an ideal gas that is trapped at every collision, and then either leaves or takes this step, on 15 sites a nm². It assumes a free way to where the path begins, which may be a ready hole in the layer, so the real chance may be orders of magnitude lower.", "collisions_per_site_and_s_at_10_Pa": [4600.0, 4200.0, 3800.0], "log10_chance_per_collision_if_the_way_in_is_free": {"rev-vdW-DF2": [-14.8, -13.5, -12.6], "r²SCAN+rVV10": [-7.7, -7.7, -7.7], "optB88-vdW": [-14.7, -13.5, -12.6], "RPBE": [-66.0, -55.8, -48.6], "range": [58.3, 48.1, 40.9], "range_without_RPBE": [7.1, 5.8, 4.9]}}}, "in_rev-vdW-DF2": {"apart": {"Rh(acac)(cod)*": "no bond to the slab"}, "along_the_path": {"before": {"eV_against_the_top_on_the_structures_mesh": -0.3, "parting_Rh1–O15_Å": 2.11, "bonded": "O to 1 Rh (×2); C to 1 Rh (×2)"}, "top": {"eV_against_the_top_on_the_structures_mesh": 0.0, "parting_Rh1–O15_Å": 2.29, "bonded": "Rh to 2 Rh; O to 1 Rh (×2); C to 1 Rh (×2)"}, "after": {"eV_against_the_top_on_the_structures_mesh": -0.49, "parting_Rh1–O15_Å": 3.22, "bonded": "Rh to 3 Rh; O to 1 Rh (×2); C to 1 Rh (×2)"}}, "at_the_top": {"bonds_to_the_slab_Å": {"Rh1–Rh(s)": [2.76, 3.04], "O7–Rh(s)": [2.14], "C8–Rh(s)": [2.1], "C10–Rh(s)": [2.16], "O15–Rh(s)": [2.06]}, "own_bonds_Å": {"C2–C6": 1.51, "C6–O7": 1.26, "C6–C8": 1.46, "C8–C10": 1.52, "C10–C11": 1.52, "Rh1–O15": 2.29, "C10–O15": 1.38, "Rh1–C16": 2.12, "Rh1–C18": 2.1, "C16–C18": 1.43, "C18–C20": 1.51, "C20–C23": 1.53, "Rh1–C26": 2.12, "C23–C26": 1.52, "Rh1–C28": 2.13, "C26–C28": 1.42, "C28–C30": 1.51, "C16–C33": 1.52, "C30–C33": 1.54}, "bader_charge_e": -0.36, "bader_charges_e": {"Rh1": 0.46, "C2": -0.01, "C6": 0.8, "O7": -1.1, "C8": -0.1, "C10": 0.48, "C11": 0.03, "O15": -1.01, "C16": -0.08, "C18": -0.07, "C20": 0.05, "C23": 0.05, "C26": -0.07, "C28": -0.07, "C30": 0.05, "C33": 0.05}, "work_function_eV": {"the_layer_alone": 4.4, "with_it": 3.74}, "wavenumbers_cm-1": "51i 63 69 73 84 94 105 127 137 158 179 186 206 210 219 240 248 270 279 297 336 341 373 382 385 445 457 475 501 515 539 550 583 649 678 683 760 771 777 808 814 852 853 859 882 913 919 945 949 962 971 977 988 994 1011 1056 1070 1080 1107 1128 1152 1165 1173 1190 1210 1221 1273 1277 1306 1307 1311 1323 1329 1348 1353 1394 1408 1413 1418 1422 1429 1432 1438 1444 1466 1470 2879 2886 2896 2927 2943 2948 2959 2971 2979 3001 3006 3014 3015 3025 3049 3059 3075 3080 3107", "to_the_nearest_spectators_Å": ["H9–H(l) 1.91", "H17–H(l) 1.94", "H22–H(l) 1.95"], "structure_Å": "Rh1 0.00 0.00 2.40; C2 -1.98 3.28 3.92; H3 -1.95 2.44 4.63; H4 -1.13 3.95 4.14; H5 -2.93 3.81 4.09; C6 -1.90 2.72 2.52; O7 -0.75 2.63 2.00; C8 -3.13 2.22 1.91; H9 -3.99 2.67 2.41; C10 -3.34 0.71 1.93; C11 -4.12 0.26 3.15; H12 -3.55 0.54 4.05; H13 -4.24 -0.82 3.16; H14 -5.10 0.75 3.19; O15 -2.20 -0.06 1.77; C16 0.74 1.16 4.00; H17 0.45 2.19 3.80; C18 1.82 0.65 3.22; H19 2.28 1.34 2.51; C20 2.71 -0.47 3.68; H21 3.45 -0.11 4.42; H22 3.29 -0.81 2.81; C23 1.89 -1.64 4.23; H24 2.43 -2.59 4.09; H25 1.72 -1.54 5.31; C26 0.56 -1.72 3.50; H27 0.48 -2.55 2.79; C28 -0.65 -1.20 4.03; H29 -1.59 -1.66 3.71; C30 -0.72 -0.42 5.33; H31 -1.72 0.05 5.39; H32 -0.66 -1.11 6.19; C33 0.36 0.67 5.40; H34 1.26 0.31 5.93; H35 -0.01 1.52 5.99; Rh(s) -1.61 0.37 -0.16; Rh(s) 1.08 0.41 -0.11; Rh(s) -0.32 2.74 -0.09; Rh(s) -3.03 2.77 -0.11; Rh(s) -4.32 0.44 0.02; H(l) -5.81 3.21 2.26; H(l) 1.31 3.68 2.92; H(l) 3.69 -2.56 2.04"}}, "notes": ["Rh(acac)(cod)* is bound differently on the clean face (Rh to 2 Rh; C to 1 Rh (×3); O to 1 Rh (×2)), so the two faces' values are of unlike states.", "On the clean face, the Rh–O distance is already 2.63 Å in the minimum before the saddle, which is past what counts as a bond.", "In RPBE the reactant lies above the free molecule at this structure, so barriers and rates from that state mean little there."], "run_times": ["a search for a fragment's layers with the learned potential PET-MAD (212 atoms): 8,177 s on 16 vCPUs (AMD EPYC).", "anneals by molecular dynamics, and relaxations with a learned potential, and not DFT (149 atoms): 92 s on one shared H100.", "relaxations with a learned potential, and not DFT (149 atoms): 2 s on one shared H100.", "rev-vdW-DF2 relaxation of a slab in our DFT code, 4 runs (149 atoms): 174 to 1,814 s each on 16 vCPUs (AMD EPYC, Intel Xeon).", "rev-vdW-DF2 single point on a slab in our DFT code, with a search for lower electronic states, 3 runs (149 atoms): 294 to 2,530 s each on 16 vCPUs (Intel Xeon).", "a search for a fragment's poses with the learned potential PET-MAD (135 atoms): 2,110 s on 16 vCPUs (AMD EPYC).", "a search for a step's saddles with the learned potential PET-MAD, 2 runs (135 to 184 atoms): 2,506 to 8,208 s each on 16 vCPUs (AMD EPYC, Intel Xeon).", "a search for a fragment's poses among spectators with the learned potential PET-MAD (184 atoms): 2,423 s on 16 vCPUs (Intel Xeon).", "rev-vdW-DF2 search for a saddle and its ends in our DFT code, with the learned potential PET-MAD choosing the steps (184 atoms): 6,365 s on 16 vCPUs (Intel Xeon).", "r²SCAN+rVV10 single point on a slab in our DFT code, with a search for lower electronic states, 2 runs (149 to 184 atoms): 487 to 924 s each on 16 vCPUs (AMD EPYC, Intel Xeon).", "optB88-vdW single point on a slab in our DFT code, with a search for lower electronic states, 2 runs (149 to 184 atoms): 115 to 219 s each on 16 vCPUs (AMD EPYC, Intel Xeon).", "RPBE single point on a slab in our DFT code, with a search for lower electronic states, 2 runs (149 to 184 atoms): 124 to 183 s each on 16 vCPUs (AMD EPYC).", "a run of our DFT code that needed more memory (184 atoms): 830 s on 16 vCPUs (Intel Xeon).", "rev-vdW-DF2 single point on a slab in our DFT code, with a search for lower electronic states (184 atoms): 772 s on 32 vCPUs (AMD EPYC).", "rev-vdW-DF2 force constants of an adsorbate by finite differences in our DFT code, 6 runs (184 atoms): 1,420 to 4,728 s each on 16 vCPUs (AMD EPYC, Intel Xeon)."]}